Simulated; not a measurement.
{"material": "Ag(111) on TiC(110) (rock salt structure)", "family": "metal films on conducting carbides and nitrides", "design": {"metal": "Ag(111)", "substrate": "TiC(110)"}, "interface": "Ag(111) on TiC(110) (rock salt structure)", "metal_structure": "fcc", "model": "A clean film on a clean face, at 0 K. It is strained to a common cell with at least six of its atoms to a layer, and never to a smaller one or a multiple of that, even where the two lattices match, so it usually meets the face at many different sites. The work of adhesion is the work to part them, or twice the metal's surface energy if that is less. The contact angle follows from it by the Young–Dupré equation.", "method": "r²SCAN+rVV10 with PAW at 450 eV, in the DFT code. The learned potential PET-MAD searched for the face's reconstruction and the film's placing, and DFT relaxed the lowest that it found, with the ceramic's lower half held and the film's outer layers rigid. There is no dipole correction. The ceramic's surface energy is that of the lowest reconstruction that PET-MAD found in short searches of the face's smallest cell and of larger ones, by r²SCAN+rVV10, with its own PAW datasets and a smooth cutoff centred on 390 eV. It was relaxed on the slab's top, and the underside's share was taken off, so that the value is for a slab with it on both faces. A longer search might lower it. Each material's crystal, the ceramic's surface energy, the metal's and an insulator's band edges were calculated once beforehand, and aren't among this design's timed runs. The crystals and edges are from the DFT code, and a surface energy whose method isn't given above is from the DFT code.", "check_against_measurements": {"summary": "The work of adhesion was compared with published wetting, mostly read at second hand (Samsonov 1980, Xiao 1996, Nicholas 1998, Frage 2002, and others). Nearly all is of liquid drops, whose works were divided by 0.78, the median ratio of the liquids' measured tensions to the calculated surface energies. Only six pairs on these crystals were scored, too few for a verdict. Changes between Ag, Cu, Co and Ni on TiN were 0.89 J/m² off, against 1.68 for predicting none. The one change of substrate was 2.7 J/m² off, against a single doubtful angle for Co on ZrN, so the least change is supported only for a change of metal. On TiN and TiC, Ag, Cu, Co and Sn came out 0.5 to 1.2 J/m² too high. Pairs that reacted in the laboratory or were disputed were left out, though some are allowed here, such as Co on TiC. The angle was not scored, and the height is unchecked. Those six are all on the rock salt structure. Two that were found later, Cu on Mo₂C and Ag on Ti₂SnC, were missed by 0.1 and 0.2 J/m². The second was calculated to wet fully, so its value is just twice silver's surface energy. The other structures are unchecked, as are films of Sb, Bi and compounds.", "properties": {"work of adhesion": {"bar": "missed, with an error in a change of 1.30 J/m² where at most 0.45 was allowed, on 4 independent changes where 8 were needed", "least_change_taken_as_resolved": "1.5 J/m²"}}}, "caution": "Some of these results are doubtful; see the notes after them.", "work_of_adhesion_J_per_m2": null, "work_to_part_J_per_m2": null, "work_to_part_before_sides_relax_J_per_m2": null, "work_to_part_by_PET_MAD_J_per_m2": null, "given_back_as_sides_relax_J_per_m2": null, "contact_angle_degrees": null, "metal_surface_energy_J_per_m2": 1.24, "ceramic_surface_energy_mean_of_both_faces_J_per_m2": 3.45, "first_layer_above_highest_ceramic_atom_angstrom": 2.12, "first_layer_to_nearest_ceramic_atom": {"Ag–C": {"least_angstrom": 2.19, "mean_angstrom": 2.67, "film_atoms": 13, "film_atoms_near_the_least": 7, "near_means_within_angstrom": 0.35}, "Ag–Ti": {"least_angstrom": 2.73, "mean_angstrom": 2.85, "film_atoms": 13, "film_atoms_near_the_least": 13, "near_means_within_angstrom": 0.35}}, "in_the_top_angstrom_of_a_cell_of_the_bare_face": "1 C and 1 Ti, for the reconstruction under the film", "area_angstrom2": 92.4, "film_principal_strains": [0.0089, -0.0203], "angle_as_laid_between_film_shortest_in_plane_bond_and_face_shortest_repeat_degrees": 6.7, "k_mesh": [4, 2, 1], "structure_relaxed_by_PET_MAD": {"cell_angstrom": [[-6.111, 4.321, 0.0], [-9.166, -8.642, 0.0], [0.0, 0.0, 28.034]], "elements": ["C", "C", "C", "C", "C", "C", "C", "Ti", "Ti", "Ti", "Ti", "Ti", "Ti", "Ti", "C", "C", "C", "C", "C", "C", "C", "Ti", "Ti", "Ti", "Ti", "Ti", "Ti", "Ti", "C", "C", "C", "C", "C", "C", "C", "Ti", "Ti", "Ti", "Ti", "Ti", "Ti", "Ti", "C", "C", "C", "C", "C", "C", "C", "Ti", "Ti", "Ti", "Ti", "Ti", "Ti", "Ti", "C", "C", "C", "C", "C", "C", "C", "Ti", "Ti", "Ti", "Ti", "Ti", "Ti", "Ti", "C", "C", "C", "C", "C", "C", "C", "Ti", "Ti", "Ti", "Ti", "Ti", "Ti", "Ti", "Ag", "Ag", "Ag", "Ag", "Ag", "Ag", "Ag", "Ag", "Ag", "Ag", "Ag", "Ag", "Ag", "Ag", "Ag", "Ag", "Ag", "Ag", "Ag", "Ag", "Ag", "Ag", "Ag", "Ag", "Ag", "Ag", "Ag", "Ag", "Ag", "Ag", "Ag", "Ag", "Ag", "Ag", "Ag", "Ag", "Ag", "Ag", "Ag", "Ag", "Ag", "Ag", "Ag", "Ag", "Ag", "Ag", "Ag", "Ag", "Ag", "Ag", "Ag", "Ag"], "positions_angstrom": [[-12.222, -2.159, 5.5], [-9.167, -2.159, 5.5], [-3.056, -2.159, 5.5], [-6.112, -2.159, 5.5], [-6.112, 2.162, 5.5], [-12.222, -6.48, 5.5], [-9.167, -6.48, 5.5], [-12.22, -4.321, 5.62], [-9.165, -4.321, 5.62], [-9.165, -0.0, 5.62], [-6.11, -4.321, 5.62], [-6.11, -0.0, 5.62], [-3.055, -0.0, 5.62], [-6.11, 4.32, 5.62], [-10.693, -4.32, 6.951], [-7.638, -4.32, 6.951], [-7.638, 0.0, 6.951], [-4.583, -4.32, 6.951], [-4.583, 0.0, 6.951], [-1.527, 0.0, 6.951], [-13.749, -4.32, 6.951], [-10.694, -2.16, 6.975], [-7.638, -2.16, 6.975], [-7.638, 2.16, 6.975], [-4.583, -2.16, 6.975], [-4.583, 2.16, 6.975], [-10.694, -6.481, 6.975], [-7.638, -6.481, 6.975], [-12.221, -2.16, 8.559], [-9.166, -2.16, 8.559], [-3.055, -2.16, 8.559], [-6.111, -2.16, 8.559], [-6.111, 2.16, 8.559], [-3.055, 2.16, 8.559], [-9.166, -6.481, 8.559], [-12.221, -4.321, 8.559], [-9.166, -4.321, 8.559], [-9.166, -0.0, 8.559], [-6.111, -4.321, 8.559], [-6.111, 0.0, 8.559], [-3.055, 0.0, 8.559], [0.0, 0.0, 8.559], [-10.688, -4.322, 10.088], [-7.638, -4.322, 10.096], [-7.642, -0.002, 10.076], [-4.587, -4.323, 10.089], [-4.584, -0.002, 10.066], [-1.526, -0.001, 10.066], [-13.745, -4.322, 10.074], [-10.693, -2.16, 10.043], [-7.638, -2.167, 10.044], [-7.638, 2.158, 10.039], [-4.583, -2.167, 10.042], [-4.582, 2.163, 10.039], [-10.693, -6.474, 10.042], [-7.638, -6.473, 10.043], [-12.229, -2.16, 11.658], [-9.159, -2.166, 11.66], [-3.045, -2.166, 11.657], [-6.098, -2.167, 11.659], [-6.11, 2.158, 11.656], [-12.23, -6.482, 11.656], [-9.179, -6.48, 11.657], [-12.233, -4.326, 11.649], [-9.174, -4.325, 11.672], [-9.155, 0.0, 11.652], [-6.104, -4.321, 11.673], [-6.102, -0.001, 11.634], [-3.056, -0.003, 11.626], [-0.009, -0.005, 11.631], [-10.697, -4.313, 13.208], [-7.636, -4.324, 13.274], [-7.631, -0.013, 13.151], [-4.578, -4.33, 13.216], [-4.579, -0.006, 13.113], [-1.529, 0.002, 13.109], [-13.756, -4.311, 13.143], [-10.695, -2.166, 12.992], [-7.622, -2.141, 13.002], [-7.629, 2.167, 13.017], [-4.563, -2.143, 13.012], [-4.592, 2.15, 13.016], [-10.714, -6.505, 13.011], [-7.656, -6.51, 13.0], [-20.973, -7.143, 15.465], [-23.767, -7.538, 15.377], [-16.898, -4.204, 15.303], [-19.745, -4.482, 15.304], [-22.571, -4.772, 15.312], [-19.26, -9.413, 15.316], [-12.885, -1.139, 15.367], [-15.681, -1.552, 15.464], [-18.517, -1.894, 15.511], [-15.271, -6.512, 15.521], [-18.137, -6.809, 15.511], [-11.274, -3.587, 15.325], [-14.068, -3.912, 15.314], [-19.421, -7.88, 17.817], [-22.232, -8.209, 17.814], [-15.396, -4.854, 17.792], [-18.223, -5.176, 17.783], [-21.049, -5.515, 17.758], [-23.866, -5.869, 17.71], [-11.392, -1.896, 17.704], [-14.192, -2.233, 17.758], [-17.022, -2.563, 17.799], [-19.867, -2.892, 17.816], [-16.596, -7.545, 17.819], [-15.874, 0.109, 17.805], [-12.574, -4.536, 17.8], [-17.876, -8.557, 20.181], [-20.697, -8.89, 20.181], [-13.881, -5.566, 20.181], [-16.701, -5.898, 20.181], [-19.522, -6.231, 20.181], [-22.342, -6.563, 20.181], [-9.886, -2.574, 20.181], [-12.706, -2.907, 20.181], [-15.526, -3.239, 20.181], [-18.346, -3.572, 20.181], [-21.167, -3.904, 20.181], [-14.351, -0.58, 20.181], [-17.171, -0.913, 20.181], [-20.853, -7.228, 22.534], [-23.674, -7.56, 22.534], [-16.858, -4.236, 22.534], [-19.678, -4.569, 22.534], [-22.499, -4.901, 22.534], [-19.208, -9.554, 22.534], [-12.863, -1.245, 22.534], [-15.683, -1.577, 22.534], [-18.503, -1.91, 22.534], [-15.213, -6.563, 22.534], [-18.033, -6.895, 22.534], [-11.217, -3.572, 22.534], [-14.038, -3.904, 22.534]]}, "structure_relaxed_by_DFT": {"cell_angstrom": [[-6.111, 4.321, 0.0], [-9.166, -8.642, 0.0], [0.0, 0.0, 28.034]], "elements": ["C", "C", "C", "C", "C", "C", "C", "Ti", "Ti", "Ti", "Ti", "Ti", "Ti", "Ti", "C", "C", "C", "C", "C", "C", "C", "Ti", "Ti", "Ti", "Ti", "Ti", "Ti", "Ti", "C", "C", "C", "C", "C", "C", "C", "Ti", "Ti", "Ti", "Ti", "Ti", "Ti", "Ti", "C", "C", "C", "C", "C", "C", "C", "Ti", "Ti", "Ti", "Ti", "Ti", "Ti", "Ti", "C", "C", "C", "C", "C", "C", "C", "Ti", "Ti", "Ti", "Ti", "Ti", "Ti", "Ti", "C", "C", "C", "C", "C", "C", "C", "Ti", "Ti", "Ti", "Ti", "Ti", "Ti", "Ti", "Ag", "Ag", "Ag", "Ag", "Ag", "Ag", "Ag", "Ag", "Ag", "Ag", "Ag", "Ag", "Ag", "Ag", "Ag", "Ag", "Ag", "Ag", "Ag", "Ag", "Ag", "Ag", "Ag", "Ag", "Ag", "Ag", "Ag", "Ag", "Ag", "Ag", "Ag", "Ag", "Ag", "Ag", "Ag", "Ag", "Ag", "Ag", "Ag", "Ag", "Ag", "Ag", "Ag", "Ag", "Ag", "Ag", "Ag", "Ag", "Ag", "Ag", "Ag", "Ag"], "positions_angstrom": [[-12.222, -2.159, 5.5], [-9.167, -2.159, 5.5], [-3.056, -2.159, 5.5], [-6.112, -2.159, 5.5], [-6.112, 2.162, 5.5], [-12.222, -6.48, 5.5], [-9.167, -6.48, 5.5], [-12.22, -4.321, 5.62], [-9.165, -4.321, 5.62], [-9.165, -0.0, 5.62], [-6.11, -4.321, 5.62], [-6.11, -0.0, 5.62], [-3.055, -0.0, 5.62], [-6.11, 4.32, 5.62], [-10.693, -4.32, 6.951], [-7.638, -4.32, 6.951], [-7.638, 0.0, 6.951], [-4.583, -4.32, 6.951], [-4.583, 0.0, 6.951], [-1.527, 0.0, 6.951], [-13.749, -4.32, 6.951], [-10.694, -2.16, 6.975], [-7.638, -2.16, 6.975], [-7.638, 2.16, 6.975], [-4.583, -2.16, 6.975], [-4.583, 2.16, 6.975], [-10.694, -6.481, 6.975], [-7.638, -6.481, 6.975], [-12.221, -2.16, 8.559], [-9.166, -2.16, 8.559], [-3.055, -2.16, 8.559], [-6.111, -2.16, 8.559], [-6.111, 2.16, 8.559], [-3.055, 2.16, 8.559], [-9.166, -6.481, 8.559], [-12.221, -4.321, 8.559], [-9.166, -4.321, 8.559], [-9.166, 0.0, 8.559], [-6.111, -4.321, 8.559], [-6.111, 0.0, 8.559], [-3.055, 0.0, 8.559], [0.0, 0.0, 8.559], [-10.691, -4.321, 10.061], [-7.639, -4.321, 10.069], [-7.641, 0.001, 10.049], [-4.586, -4.321, 10.063], [-4.584, 0.0, 10.04], [-1.528, -0.001, 10.04], [-13.747, -4.322, 10.048], [-10.694, -2.16, 10.015], [-7.638, -2.167, 10.016], [-7.639, 2.158, 10.012], [-4.583, -2.166, 10.014], [-4.584, 2.162, 10.012], [-10.695, -6.477, 10.013], [-7.64, -6.476, 10.015], [-12.23, -2.159, 11.625], [-9.16, -2.162, 11.626], [-3.046, -2.162, 11.633], [-6.097, -2.163, 11.628], [-6.111, 2.161, 11.635], [-12.232, -6.479, 11.632], [-9.181, -6.478, 11.627], [-12.236, -4.324, 11.594], [-9.176, -4.322, 11.614], [-9.152, 0.004, 11.597], [-6.103, -4.32, 11.616], [-6.101, 0.005, 11.582], [-3.056, 0.001, 11.577], [-0.011, -0.004, 11.581], [-10.698, -4.311, 13.162], [-7.638, -4.322, 13.233], [-7.629, -0.011, 13.1], [-4.58, -4.328, 13.168], [-4.578, -0.003, 13.068], [-1.532, 0.004, 13.067], [-13.759, -4.309, 13.097], [-10.695, -2.164, 12.959], [-7.624, -2.136, 12.967], [-7.632, 2.171, 12.996], [-4.567, -2.139, 12.982], [-4.59, 2.154, 12.996], [-10.711, -6.502, 12.981], [-7.655, -6.509, 12.965], [-20.976, -7.128, 15.441], [-23.769, -7.537, 15.334], [-16.897, -4.203, 15.252], [-19.747, -4.47, 15.25], [-22.575, -4.75, 15.262], [-19.263, -9.396, 15.273], [-12.882, -1.141, 15.33], [-15.681, -1.559, 15.44], [-18.517, -1.898, 15.493], [-15.274, -6.503, 15.503], [-18.142, -6.791, 15.493], [-11.27, -3.598, 15.283], [-14.066, -3.921, 15.267], [-19.419, -7.876, 17.768], [-22.229, -8.203, 17.758], [-15.383, -4.839, 17.74], [-18.208, -5.158, 17.73], [-21.033, -5.497, 17.699], [-23.849, -5.857, 17.643], [-11.374, -1.886, 17.642], [-14.176, -2.226, 17.704], [-17.011, -2.558, 17.752], [-19.862, -2.888, 17.768], [-16.595, -7.542, 17.771], [-15.865, 0.119, 17.748], [-12.563, -4.523, 17.743], [-17.876, -8.561, 20.08], [-20.696, -8.893, 20.08], [-13.881, -5.569, 20.08], [-16.701, -5.902, 20.08], [-19.521, -6.234, 20.08], [-22.342, -6.566, 20.08], [-9.885, -2.578, 20.08], [-12.706, -2.91, 20.08], [-15.526, -3.243, 20.08], [-18.346, -3.575, 20.08], [-21.166, -3.907, 20.08], [-14.351, -0.584, 20.08], [-17.171, -0.916, 20.08], [-20.853, -7.231, 22.432], [-23.673, -7.564, 22.432], [-16.858, -4.24, 22.432], [-19.678, -4.572, 22.432], [-22.498, -4.905, 22.432], [-19.208, -9.558, 22.432], [-12.862, -1.248, 22.432], [-15.683, -1.581, 22.432], [-18.503, -1.913, 22.432], [-15.212, -6.566, 22.432], [-18.033, -6.899, 22.432], [-11.217, -3.575, 22.432], [-14.037, -3.907, 22.432]]}, "notes_on_the_results": {"warnings": ["The film wasn't laid on the reconstruction whose surface energy is given, but on a costlier one. On the lower one its height, its structure and any barrier could differ a good deal."], "why_null": "Values of work_of_adhesion_J_per_m2, work_to_part_J_per_m2, work_to_part_before_sides_relax_J_per_m2, work_to_part_by_PET_MAD_J_per_m2, given_back_as_sides_relax_J_per_m2 and contact_angle_degrees that aren't known to be sound are left out."}, "run_times": ["search of a film's placings with PET-MAD (136 atoms): 61 s on 16 vCPUs (Intel Xeon).", "r²SCAN+rVV10 relaxation of a slab, 5 runs (52 to 136 atoms): 109 to 319 s each on 16 vCPUs (AMD EPYC, Intel Xeon)."]}